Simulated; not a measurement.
{"formula": "InGaSe2", "space_group": "I4/mcm", "property": "optical response and colour of a metal", "method": {"name": "r²SCAN+rVV10", "program": "dft", "known_error": "In our tests on 21 metals, its reflectance near 633 nm missed the measured one by 4 percentage points in the median, but by 19 to 28 in copper, TiN and AuAl₂, and in an earlier test by 38 in VN."}, "notes": ["The spectrum is that of independent particles, without local fields or spin–orbit coupling. The free electrons' damping isn't calculated, but taken as 0.1 eV. The transitions between bands are smeared by 0.1 eV, and their lifetimes, which would smooth peaks and dips, are left out.", "A reflectance is a flat surface's at normal incidence, and the colour is that of its mirror reflection in daylight. They and ε are means over polarisations. The film is free-standing and has that mean ε, and the sunlight is AM1.5G. The sphere is far smaller than the wavelength, and a value for a range is a mean over photon energy. The dip is the lowest clear local minimum from 390 to 750 nm, and its place is only rough.", "The lowest plasmon is taken as the first energy at which ε₁ rises through zero with an ε₂ under 2, or under 5 if that zero is sharp. The strongest peak of energy loss can lie far higher. Over 8 eV ε₁ often grazes zero, so the plasmon can be many eV wide, and another zero could have counted. Its energy hasn't been tested against measurement."], "caution": "The crystal's structure or ground state is in some doubt; see the notes after the results.", "values": {"unscreened_plasma_energy_of_free_electrons_eV": 1.69, "least_unscreened_plasma_energy_over_polarisations_eV": 1.34, "polarisation_of_plasmon_and_onset": "along c", "lowest_plasmon_eV": 14.64, "interband_onset_eV": null, "reflectance_percent": {"450 nm": 34, "550 nm": 32, "633 nm": 29, "650 nm": 29}, "permittivity_at_633_nm": {"ε1": 9.6, "ε2": 2.8}, "dip_in_reflectance": {"wavelength_nm": 700, "reflectance_percent": 29}, "interband_ε2": {"0.5 eV": 11, "0.75 eV": 9.3, "1 eV": 5.7, "1.25 eV": 4.0, "1.5 eV": 3.2, "2 eV": 2.8, "3 eV": 9.1, "5 eV": 13}, "colour_CIELAB": {"L*": 63, "a*": -3, "b*": -3, "C*": 4}, "sunlight_absorbed_by_an_opaque_piece_percent": 68, "daylight_through_a_10_nm_film_percent": 54, "width_of_hyperbolic_range_eV": 0.0, "absorption_of_a_small_sphere_in_water_um2_per_um3": {"400 to 700 nm": 8.2, "700 to 1350 nm": 4.4}, "mean_interband_ε2_from_800_to_2500_nm": 6.4}, "structure": {"cell": {"a": 8.15, "c": 6.045}, "sites": [["In", "4c", 0, 0, 0], ["Ga", "4b", 0, 0.5, 0.25], ["Se", "8h", 0.1629, 0.6629, 0]], "relaxed_in": "r²SCAN+rVV10", "starting_structure": "a calculated one from the Materials Project"}, "ground_state": {"method": "r²SCAN+rVV10", "program": "dft", "energy_above_hull_meV_per_atom": 38, "magnetic_order": "none"}, "notes_on_the_results": {"notes": ["The free electrons' plasma energy is 1.69 eV (1.3 across c and 2.2 along c). The plasmon is given for light polarised along c, where the crystal conducts best. That polarisation's ε₁ first rises through zero at 0.32 eV, but with an ε₂ of 27 that is too damped to count as a plasmon. The lowest zero that is sharp, or has little loss, is the plasmon at 14.64 eV.", "Up to 8 eV, the mean ε₂ of the transitions between bands has local peaks of 11 at 0.6 eV, 9.1 at 3.0 eV and 14 at 4.4 eV. For light polarised along c, the ε₂ of the transitions between bands is already over 1 at 0.3 eV, the lowest energy that is looked at, so no onset is given. A clear window, in which it stays under 1 just above the plasmon, is looked for only where the plasmon lies under 5 eV.", "At 633 nm, depending on the polarisation, it reflects 31% across c and 26% along c, a contrast of 5 points.", "Between 0.5 and 5 eV, a small sphere of it in water absorbs with its most prominent peak at 3.76 eV, where its cross-section for each volume is 17 μm² per μm³ and ε is 5.5 + 7.9i for the polarisation that absorbs most. By 5 eV that cross-section has risen further, to 38. The sphere's plasmon needs ε₁ near −3.5 and a small ε₂.", "From 5.34 eV to 6.73 eV, ε₁ is negative for one polarisation and positive for another, and that is the widest of several such stretches. But to count as hyperbolic it has to be larger in size than ε₂ in both, and no such range is 0.05 eV wide. Within that stretch it comes nearest at 6.33 eV, where ε is −1.5 + 6.8i across c and 1.7 + 7.4i along c.", "The remaining notes are on the crystal's structure and ground state.", "The crystal's relaxation began in space group P4/ncc with 16 atoms in the primitive cell, and ended within 0.03 Å of the higher symmetry of space group I4/mcm.", "Learned potentials relaxed some other structures of this formula and put them higher, and DFT didn't calculate them, so one may still be lower."]}, "run_times": {"this_property": ["r²SCAN+rVV10 single point with independent-particle optics (8 atoms, 7×7×7 k-mesh, 115 bands, k·p interpolation between the k-points): 89 s on 4 vCPUs (Intel Xeon)."]}}